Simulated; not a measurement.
{"formula": "BaCoRhGe2", "space_group": "I-4m2", "property": "relaxed structure and formation energy", "method": {"name": "r²SCAN", "program": "dft", "known_error": "On magnetic metals in our tests, it missed measured formation enthalpies by 0.08 eV per atom and volumes by 2% on average. Its competing phases and elements may have used any of our builds. Put on one zero, their energies agreed within 0.13 meV per atom in nine of ten, but about one magnetic run in fifty ended in another state."}, "notes": ["A learned potential took the relaxation's first steps, and DFT finished it. No distortion of lower symmetry was looked for, except any that an order of spins or orbitals brings, so the crystal may be unstable against one.", "The hull is built from a list of measured and predicted phases of these elements, in the same method. Most of those were relaxed by a learned potential and then loosely by DFT, which in a few left the potential's cell as it was.", "In our tests the cohesive energies of 22 transition metals missed by 0.4 eV per atom on average, and a compound carries its elements' errors in proportion.", "The states at the Fermi level are averaged over about 0.1 eV.", "Our list of phases has no other structure of this formula, so none was compared.", "r²SCAN puts the magnetic metals Cr, Fe and Co too low in energy beside many of their compounds, so one that has been made can seem unstable, most of all where that element is among its competing phases. In our tests, the formation energies of CoSb, Co₂P, Zr₂Co, HfCo₂, FeGe, FeSi and Cr₃Si lay about 0.1 to 0.2 eV per atom above measured ones, but those of Pt's alloys with Cr or Fe (CrPt₃, FePt, FePt₃ and Fe₃Pt) lay about as far below."], "caution": "Some of these results are doubtful; see the notes after them.", "structure": {"cell": {"a": 4.089, "c": 12.309}, "sites": [["Ba", "2a", 0, 0, 0], ["Co", "2c", 0, 0.5, 0.25], ["Rh", "2d", 0, 0.5, 0.75], ["Ge", "4e", 0, 0, 0.3484]], "relaxed_in": "r²SCAN", "before_relaxation": {"source": "a calculated one from the Open Quantum Materials Database", "space_group": "I-4m2", "cell": {"a": 4.115, "c": 12.286}, "sites": [["Ba", "2a", 0, 0, 0], ["Co", "2c", 0, 0.5, 0.25], ["Rh", "2d", 0, 0.5, 0.75], ["Ge", "4e", 0, 0, 0.351]]}}, "values": {"formation_energy_eV_per_atom": -0.546, "energy_above_hull_meV_per_atom": 56, "cohesive_energy_eV_per_atom": 4.54, "band_gap_eV": 0.0, "states_at_fermi_level_per_eV_per_atom": 0.26, "unenhanced_sommerfeld_coefficient_mJ_per_K2_per_mol_of_atoms": 0.61, "density_g_per_cm3": 7.17, "volume_Å3_per_atom": 20.58, "magnetic_order": "antiferromagnetic", "kind_of_order_is_decided_in_this_method": false, "net_moment_μB_per_formula_unit": 0.0, "dimensions_of_bonding": 3, "is_polar": false, "nearest_neighbours_Å": {"Co–Ge": 2.38, "Rh–Ge": 2.38, "Ba–Ge": 3.44}, "neighbours": {"Ba": "8 Ge at 3.44 Å, 4 Co at 3.69 Å, 4 Rh at 3.69 Å and 4 Ba at 4.09 Å", "Co": "4 Ge at 2.38 Å, 4 Rh at 2.89 Å and 4 Ba at 3.69 Å", "Rh": "4 Ge at 2.38 Å, 4 Co at 2.89 Å and 4 Ba at 3.69 Å", "Ge": "2 Co at 2.38 Å, 2 Rh at 2.38 Å and 4 Ba at 3.44 Å"}, "shortest_distances_of_other_pairs_Å": {"Ge–Ge": 3.73}, "lowest_mixture_of_other_formulas": [{"formula": "BaRh2Ge2", "space_group": "I4/mmm", "share_of_atoms": 0.5, "formation_energy_eV_per_atom": -0.824, "structure_is_from": "the Materials Project"}, {"formula": "BaGe2", "space_group": "Pnma", "share_of_atoms": 0.3, "formation_energy_eV_per_atom": -0.631, "structure_is_from": "the Materials Project"}, {"formula": "Co", "share_of_atoms": 0.2}], "energy_above_that_mixture_meV_per_atom": 56}, "notes_on_the_results": {"notes": ["The formation energy is relative to bcc Ba, ferromagnetic fcc Co (lower in r²SCAN than its usual form), fcc Rh and diamond Ge.", "The magnetic order is undecided, since the lowest states are too close to rank with confidence. Only some starts reach its moments, and DFT often gives such a metal moments that the real one lacks, so this one's may not be real.", "Its electrons could fill whole bands, but these overlap the next by at least 1.10 eV."]}, "run_times": {"relaxation_and_ground_state": ["The learned potential PET-OMat, first guess at the structure, which DFT may not use (5 atoms): 12 s on 4 vCPUs (AMD EPYC).", "r²SCAN single point, 10 runs: from 8 s (5 atoms, 288 k-points, light settings) to 51 s (10 atoms, 144 k-points, spin-polarised, light settings) on 4 vCPUs (AMD EPYC), summing to 3.1 min.", "r²SCAN single point, 2 runs (10 atoms, spin-polarised): 14 s (144 k-points, light settings) and 45 s (576 k-points) on 16 vCPUs (AMD EPYC).", "r²SCAN relaxation, 2 runs (5 atoms, 400 k-points): 11 s (2 steps) and 18 s (6 steps) on 4 vCPUs (AMD EPYC).", "r²SCAN single point with band energies (10 atoms, 576 k-points, bands at 320 k-points, spin-polarised): 89 s on 16 vCPUs (AMD EPYC).", "Together these used 55 vCPU-minutes."]}}